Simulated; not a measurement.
{"formula": "YNi3Zn2", "space_group": "Cmmm", "property": "electric field gradients and quadrupole couplings", "method": {"name": "r²SCAN", "program": "our DFT code", "known_error": "In our tests on 74 crystals, 83 quadrupole couplings of various elements lay typically 10% from the measured ones, and within 25% four times in five, though small ones can be far off."}, "notes": ["The gradients are for atoms at rest. Vzz is the tensor's principal value of largest size. A coupling is the size of eQVzz/h, for the isotope's tabulated quadrupole moment Q (Stone, IAEA, INDC(NDS)-0833, 2021). A site's number counts its element's sites in the structure's order."], "caution": "Some of these results are doubtful; see the notes after them.", "structure": {"cell": {"a": 5.046, "b": 8.482, "c": 4.019}, "sites": [["Y", "2a", 0, 0, 0], ["Ni", "2c", 0.5, 0, 0.5], ["Ni", "4i", 0, 0.3386, 0], ["Zn", "4f", 0.25, 0.25, 0.5]], "relaxed_in": "r²SCAN", "starting_structure": "a guess, made by putting other elements into another crystal's structure, and relaxing or resizing it with learned potentials"}, "values": {"sites": {"Y": {"Vzz_1e21_V_per_m2": 9.63, "asymmetry": 0.45}, "Ni1": {"Vzz_1e21_V_per_m2": 1.57, "asymmetry": 0.66, "isotope": "61Ni", "quadrupole_coupling_size_MHz": 6.16, "highest_NQR_line_MHz": 3.3}, "Ni2": {"Vzz_1e21_V_per_m2": 0.92, "asymmetry": 0.54, "isotope": "61Ni", "quadrupole_coupling_size_MHz": 3.59, "highest_NQR_line_MHz": 1.88}, "Zn": {"Vzz_1e21_V_per_m2": 6.74, "asymmetry": 0.28, "Vzz_axis": "at 71° to its shortest bond (to Ni)", "isotope": "67Zn", "quadrupole_coupling_size_MHz": 19.9, "highest_NQR_line_MHz": 5.87}}}, "ground_state": {"method": "r²SCAN", "program": "our DFT code", "energy_above_hull_meV_per_atom": 0, "magnetic_order": "none"}, "notes_on_the_results": {"notes": ["The gradient at Ni1 and Ni2 is less sure than the known error says. In our repeats of gradients over 0.3 × 10²¹ V/m² that passed our other checks, our DFT code's and VASP's sizes differed by over a quarter at 17 of 48 sites of Ni and 12 of 44 of Ir, against 4% of all others.", "At Y, Ni1 and Ni2, a coarser mesh of k-points may change the gradient by up to a quarter, or by 0.04 × 10²¹ V/m² where it is small."]}, "run_times": {"this_property": ["Our DFT code, r²SCAN single point with electric field gradients (6 atoms, 4,608 k-points): 20 s on 16 vCPUs (AMD EPYC).", "Our DFT code, r²SCAN single point with electric field gradients (6 atoms, 2,160 k-points): 31 s on 4 vCPUs (AMD EPYC).", "Together these used 7.4 vCPU-minutes."]}}